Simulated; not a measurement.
{"formula": "In2Cr3F8", "space_group": "P-1", "property": "altermagnetism and spin splitting", "method": {"name": "r²SCAN+U+rVV10 (U = 1 eV on Cr)", "program": "dft", "known_error": "Its classing of a given order agreed with a second analysis for all 137 antiferromagnets in our tests, so it is as sure as the calculated order and structure."}, "notes": ["The remaining notes are on the crystal's structure and ground state.", "In our tests on five chlorides and bromides, the gap in r²SCAN with a U was up to 1.5 eV too narrow. We have tested no fluoride, whose gap may be several eV too narrow.", "r²SCAN+U+rVV10 can choose the wrong magnetic order, or give one to a crystal that really has none."], "caution": "The crystal's structure or ground state is in some doubt; see the notes after the results.", "structure": {"cell": {"a": 5.44, "b": 5.856, "c": 7.681, "alpha": 66.29, "beta": 84.86, "gamma": 77.6}, "sites": [["In", "2i", 0.0996, 0.678, 0.5995], ["Cr", "1a", 0, 0, 0], ["Cr", "2i", 0.4672, 0.2513, 0.0614], ["F", "2i", 0.203, 0.8902, 0.8048], ["F", "2i", 0.1727, 0.3642, 0.9003], ["F", "2i", 0.3339, 0.8628, 0.1306], ["F", "2i", 0.2896, 0.3027, 0.2722]], "relaxed_in": "r²SCAN+U+rVV10 (U = 1 eV on Cr)", "starting_structure": "a calculated one from the Alexandria database"}, "values": {"is_altermagnet": false, "largest_spin_moment_within_a_sphere_μB": 3.13}, "ground_state": {"method": "r²SCAN+U+rVV10", "program": "dft", "energy_above_hull_meV_per_atom": 148, "magnetic_order": "antiferromagnetic"}, "notes_on_the_results": {"notes": ["In the calculated order, spins are opposed in all of the Cr2–Cr2 pairs at 2.77 Å and in all of the Cr1–Cr2 pairs at 3.04 Å. An element's sites are numbered as they come in the structure. The real crystal's pattern can be another.", "It isn't an altermagnet, since a translation takes one spin's atoms to the other's, which makes the two spins' bands the same at every k-point. None of the orders that were searched is one.", "The remaining notes are on the crystal's structure and ground state.", "The crystal's relaxation moved far from the starting structure.", "The lowest calculated mixture of competing phases rests on the fitted energy of Cr, with which that metal's compounds are usually off by 0.1 eV for each of its atoms, and seldom by over 0.3. Alloys and other metal-rich compounds of Cr are left out in r²SCAN+U+rVV10, and one of them might lower the mixture."]}}